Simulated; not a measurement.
{"formula": "Li2RaMnV2O8", "space_group": "P-3", "property": "orbital make-up of the electronic states", "method": {"name": "r²SCAN+U (U = 1.7 eV on Mn and 1 eV on V), with Löwdin's projections of the states", "program": "our DFT code", "known_error": "In our tests on eleven compounds of Cr to Ni, VASP's U, which acts on other orbitals than our DFT code's, gave the d states 1 to 9 points more of the valence edge, in one made the lowest empty state another band's, and moved the d states' centre up by up to 0.4 eV and the anion's p down by up to 0.6 in the five where those were compared, while another choice of orbitals often changes a share by 10 to 60% of itself."}, "notes": ["Our DFT code projects the states on free atoms' orbitals, made orthogonal by Löwdin's method, and our own script averages over energy, so counts and shares are approximate.", "A shell's centre is the mean energy of the middle 80% of its filled states, over all its element's atoms, and its marks are the means around their 10% and 90% points. Its count includes its share of the bonds, so a formally empty shell has one too.", "What a shell has below the lowest energy that is counted, as in the 2s bands of N, O and F, is left out, so its count can be short.", "Energies are from the valence-band top, and states are counted down to −12 eV. A shell may have gaps between its marks, so its centre is a mean and needn't be a level. Weight in a distant band can pull a mark far out, and the centre too.", "The U lowers the filled states of the shell that it acts on and raises the empty ones, so these figures depend on its size.", "The shares of the highest filled and the lowest empty state are means over any states that are degenerate with them. Those within 0.3 eV can differ, since a flatter band nearby can outweigh that state.", "The rest of the states lies in shells that aren't named, such as most elements' outer s, or in no orbital, as between the atoms. Most metals' empty p shells aren't projected on, so their neighbours' counts and shares take in part of that weight.", "The empty d shell of Ra is projected on for the shares, and not for the counts.", "The d shell of Ra is wide enough to take in part of the neighbours' states, so its weight in the filled states can be too high.", "The values leave out spin–orbit coupling.", "The remaining notes are on the crystal's structure and ground state.", "Nearly all the compounds of Ra from which the hull is built are copies of like elements' compounds, so a missing competing phase is likelier than usual.", "In our tests on oxides of divalent Mn or Ni, the gap in r²SCAN with a U was mostly too narrow, by up to 1.8 eV.", "r²SCAN+U can choose the wrong magnetic order, or give one to a crystal that really has none."], "caution": "The crystal's structure or ground state is in some doubt; see the notes after the results.", "structure": {"cell": {"a": 5.295, "c": 7.346}, "sites": [["Li", "2d", "1/3", "2/3", 0.2618], ["Ra", "1a", 0, 0, 0], ["Mn", "1b", 0, 0, 0.5], ["V", "2d", "1/3", "2/3", 0.7483], ["O", "2d", "1/3", "2/3", 0.9793], ["O", "6g", 0.0351, 0.3426, 0.6809]], "relaxed_in": "r²SCAN+U (U = 1.7 eV on Mn and 1 eV on V)", "starting_structure": "a guess, made by putting other elements into another crystal's structure, with its cell estimated from like compounds, by learned potentials and a fit to DFT's volumes"}, "values": {"filled_shells": {"Mn 3d": {"electrons_per_atom": 5.1, "centre_eV": -2.11, "lower_mark_eV": -4.7, "upper_mark_eV": -0.1}, "V 3d": {"electrons_per_atom": 3.0, "centre_eV": -4.14, "lower_mark_eV": -5.0, "upper_mark_eV": -2.8}, "O 2p": {"electrons_per_atom": 5.0, "centre_eV": -3.19, "lower_mark_eV": -4.8, "upper_mark_eV": -1.7}}, "shares_within_0.3_eV_of_the_valence_band_top_percent": {"Mn 3d": 53, "O 2p": 35, "V 3d": 7, "the rest": 5}, "shares_within_0.3_eV_of_the_conduction_band_bottom_percent": {"V 3d": 69, "O 2p": 24, "Mn 3d": 2, "Ra 6d": 1, "the rest": 4}, "shares_of_the_highest_filled_state_percent": {"Mn 3d": 52, "O 2p": 38, "V 3d": 5, "the rest": 5}, "shares_of_the_lowest_empty_state_percent": {"V 3d": 71, "O 2p": 21, "the rest": 7}}, "ground_state": {"method": "r²SCAN+U", "program": "our DFT code", "energy_above_hull_meV_per_atom": 1, "magnetic_order": "antiferromagnetic", "kind_of_order_is_decided_in_this_method": false}, "notes_on_the_results": {"notes": ["The remaining notes are on the crystal's structure and ground state.", "The magnetic order is undecided, since the lowest states are too close to rank with confidence.", "The gap depends on the order: in r²SCAN+U and on the same k-points, another state, with a net moment of 5.0 μB per formula unit, has a gap that is 0.13 eV narrower."]}, "run_times": {"this_property": ["Our DFT code, r²SCAN+U single point with density of states, 2 runs (28 atoms, 60 k-points, 528-point k-mesh for the density of states, spin-polarised): 7.5 min each on 16 vCPUs (Intel Xeon).", "Of these, the runs added for the analysis of the shells (methods run: r²SCAN+U) used 2.0 vCPU-hours.", "Of these, the runs added for the analysis of the band edges (methods run: r²SCAN+U) used 2.0 vCPU-hours.", "A calculation may also rest on runs that weren't added for it."]}}